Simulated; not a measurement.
{"formula": "LaIr2GaSn", "space_group": "P4/nmm", "property": "electric field gradients and quadrupole couplings", "method": {"name": "r²SCAN", "program": "dft", "known_error": "These runs use's own PAW data, which differ from the ground state's."}, "notes": ["The gradients are for atoms at rest. Vzz is the tensor's principal value of largest size. A coupling is the size of eQVzz/h, for the isotope's tabulated quadrupole moment Q (Stone, IAEA, INDC(NDS)-0833, 2021). A site's number counts its element's sites in the structure's order.", "Spin–orbit coupling is left out, which can move the gradients at and beside Ir and Sn. In our tests it moved some heavy elements' by next to nothing, and Bi's in Bi₂Se₃ by over half."], "caution": "Some of these results are doubtful; see the notes after them.", "values": {"sites": {"La": {"Vzz_1e21_V_per_m2": 0.88, "asymmetry": 0.0, "isotope": "139La", "quadrupole_coupling_size_MHz": 4.4, "highest_NQR_line_MHz": 0.943}, "Ir1": {"Vzz_1e21_V_per_m2": 4.32, "asymmetry": 0.0, "Vzz_axis": "along c", "isotope": "191Ir", "quadrupole_coupling_size_MHz": 85.2, "highest_NQR_line_MHz": 42.6}, "Ir2": {"Vzz_1e21_V_per_m2": -10.2, "asymmetry": 0.0, "Vzz_axis": "along c (towards a neighbouring Sn)", "isotope": "191Ir", "quadrupole_coupling_size_MHz": 202, "highest_NQR_line_MHz": 101}, "Ga": {"Vzz_1e21_V_per_m2": -0.55, "asymmetry": 0.0, "isotope": "69Ga", "quadrupole_coupling_size_MHz": 2.28, "highest_NQR_line_MHz": 1.14}, "Sn": {"Vzz_1e21_V_per_m2": -6.11, "asymmetry": 0.0}}}, "structure": {"origin_choice": 2, "cell": {"a": 4.377, "c": 10.701}, "sites": [["La", "2c", 0.25, 0.25, 0.2597], ["Ir", "2a", 0.75, 0.25, 0], ["Ir", "2c", 0.25, 0.25, 0.6187], ["Ga", "2b", 0.75, 0.25, 0.5], ["Sn", "2c", 0.25, 0.25, 0.8647]], "relaxed_in": "r²SCAN", "starting_structure": "a guess, made by putting other elements into a known structure and scaling its cell"}, "ground_state": {"method": "r²SCAN", "program": "dft", "energy_above_hull_meV_per_atom": 44, "magnetic_order": "none"}, "notes_on_the_results": {"notes": ["By Löwdin's projections in the DFT code, Ir1's d orbitals hold 8.16 electrons, and dxy + dx²−y² − (dxz + dyz)/2 − dz² is −0.14, with z along the axis of Vzz; Ir2's d orbitals hold 8.20 electrons, and dxy + dx²−y² − (dxz + dyz)/2 − dz² is 0.00, with z along the axis of Vzz. These counts move charge from anions to cations, so they compare only between sites with like neighbours, and to about 0.03 electron. A positive imbalance makes Vzz more positive, but uneven p orbitals, which aren't counted, often outweigh it.", "The gradient at Ir1 and Ir2 is less sure than the known error says.", "At La, Ga and Sn, a coarser mesh of k-points may change the gradient by up to a quarter, or by 0.04 × 10²¹ V/m² where it is small."]}, "run_times": {"this_property": ["r²SCAN single point with electric field gradients (10 atoms, 1,960 k-points): 2.0 min on 4 vCPUs (Intel Xeon).", "r²SCAN single point with electric field gradients on a coarser k-mesh as a check (10 atoms, 968 k-points): 35 s on 4 vCPUs (Intel Xeon).", "r²SCAN single point (10 atoms, 432 k-points): 33 s on 4 vCPUs (AMD EPYC).", "Together these used 12 vCPU-minutes."]}}